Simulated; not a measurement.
{"formula": "Sr4TiRuO8", "space_group": "Cmmm", "property": "lattice thermal conductivity", "of": {"temperature_K": 600}, "method": {"name": "the phonons' Boltzmann equation with three-phonon, four-phonon and isotope scattering but none by spins, and wave-like tunnelling between branches, on forces from r²SCAN", "program": "The DFT code, phono3py 4.13 and FourPhonon 1.3, with our own scripts for the force constants", "known_error": "Our test against measurement left out runs that failed such a check."}, "notes": ["The crystal is taken as perfectly ordered, and any mixing of its elements on one kind of site, as in a solid solution, would usually lower the conductivity, and greatly if their masses differ widely.", "The forces are those of the antiferromagnetic state that was calculated, at 0 K. Heat that the spins carry is left out, and so is their scattering of phonons. That scattering would lower the lattice's part, above all where the spins are disordered. In our test at 300 K, MnF₂, MnO and MnTe, and NiO and Fe₂O₃ with a U, came out at 0.7 to 1.4 times their measured conductivities, but Cr₂O₃ at 3.4 times.", "An element's sites are numbered in the order in which the structure lists them.", "Wavevectors q are in the reciprocal axes of the conventional cell. After ≡ comes the shortest equivalent one.", "The remaining notes are on the crystal's structure and ground state.", "r²SCAN can choose the wrong magnetic order, or give one to a crystal that really has none."], "caution": "Some of these results are doubtful; see the notes after them.", "values": {"conductivity_W_per_m_K": null}, "structure": {"cell": {"a": 5.558, "b": 12.453, "c": 5.553}, "sites": [["Sr", "4i", 0, 0.3568, 0], ["Sr", "4j", 0, 0.1423, 0.5], ["Ti", "2a", 0, 0, 0], ["Ru", "2c", 0.5, 0, 0.5], ["O", "4i", 0, 0.1596, 0], ["O", "4j", 0, 0.3414, 0.5], ["O", "8o", 0.2461, 0, 0.2472]], "relaxed_in": "r²SCAN", "starting_structure": "a calculated one, made by putting other elements into a structure from the Materials Project or the Crystallography Open Database and relaxing it with the learned potential PET-OMat"}, "ground_state": {"method": "r²SCAN", "program": "dft", "energy_above_hull_meV_per_atom": 0, "magnetic_order": "antiferromagnetic"}, "notes_on_the_results": {"notes": ["The conductivity isn't settled, since the fitted force constants miss the harmonic forces by 5.7%, where the limit is 5%. That is a failure of the fit, which in a magnet or a metal can come of the electrons changing their state as the atoms move.", "The fitted force constants miss the cubic forces by 38.1%, where the limit is 25%. That is a failure of the fit, which in a magnet or a metal can come of the electrons changing their state as the atoms move. Its phonons' widths are on average 8.4% of their frequencies, where we trust this perturbation theory only up to 8%. The solution itself came to 2.32 W/(m K), as a mean over directions. That and the figures below may be far off, and count as no values. In our tests, crystals that were too anharmonic mostly came out at 0.4 to 0.9 times their measured conductivities, but CuI at 4 times. The force constants were fitted to the forces in 50 randomly displaced supercells, without the long-range forces of Born charges, for which the crystal's gap in r²SCAN is too narrow.", "By direction, the solution came to 2.38 W/(m K) along a, 2.19 along b and 2.38 along c.", "The heat capacity is 2.86 MJ/(m³ K). In displacements as large as classical thermal motion's, the cubic forces are 23% of the harmonic ones. The strongest bonds set that figure, which says little of a loosely held atom. Over all the modes, most of which carry little heat, the phonons' widths are on average 8.4% of their frequencies. Four-phonon collisions make 16% of the scattering of those that carry the heat.", "Half of the heat is carried by phonons below 62 cm⁻¹, and nine tenths below 304, in a spectrum that reaches 790 and whose widest gap runs from 664 to 767. Half is carried by free paths of over 14 nm, in modes that hold 0.51% of the heat capacity. Half is carried by phonons that are faster than 3.2 km/s, and half by those that live longer than 4.1 ps. These medians follow whichever modes still carry the heat, so more scattering can raise them.", "By frequency, in steps of 50 cm⁻¹ from zero, the shares of the heat are 37, 32, 9, 6, 4, 1, 3 and 3%, with 4% above 400. By branch, counted from the lowest at each wavevector, the first 6 carry 24, 27, 18, 1, 1 and 0%, and the other 36 together 29%.", "These are the 8 modes with the largest shares of the heat on this mesh of 486 wavevectors, each with its number of equivalent wavevectors, its frequency, speed and lifetime, and their joint share: branch 2 at q = (0, 1/3, 0), ×2, 30 cm⁻¹, 3.2 km/s, 28 ps, 3.4%; branch 1 at q = (0, 0, 1/9), ×2, 23 cm⁻¹, 3.3 km/s, 36 ps, 3.2%; branch 1 at q = (1/9, 0, 1/9), ×4, 32 cm⁻¹, 3.5 km/s, 17 ps, 3.0%; branch 3 at q = (0, 0, 1/9), ×2, 41 cm⁻¹, 5.8 km/s, 10 ps, 2.8%; branch 2 at q = (1/9, 0, 1/9), ×4, 32 cm⁻¹, 3.3 km/s, 17 ps, 2.8%; branch 1 at q = (1/9, 0, 0), ×2, 22 cm⁻¹, 3.3 km/s, 30 ps, 2.7%; branch 3 at q = (1/9, 0, 0), ×2, 40 cm⁻¹, 5.6 km/s, 10 ps, 2.6%; branch 3 at q = (0, 1/3, 1/9), ×4, 70 cm⁻¹, 5.9 km/s, 4.2 ps, 2.6%. The modes nearest Γ also stand for the longer waves that the mesh misses, so their shares, and those of the lowest frequencies, depend on the mesh. The four-phonon rates are sampled at random, so the lifetime and share of a mode that is scattered mostly that way can be far off.", "It would be 19% higher without four-phonon scattering, the same with one isotope of each element, and the same by relaxation times, which treat every collision as resisting the flow. Tunnelling between modes gives 25% of it, or 0.57 W/(m K), which is left out of the shares of the heat above. Our own correction for the longest sound waves, which phono3py's mesh samples poorly, gives 13% of the conductivity. In grains of 100 nm, whose walls scatter every phonon, it is 1.96 W/(m K), or 84% as much. That includes 0.57 W/(m K) of tunnelling, which was calculated again with the walls' scattering added to the modes' widths. Of the heat in those grains, tunnelling aside, half is carried below 72 cm⁻¹ and nine tenths below 337, and the lowest three branches carry 61%. With tunnelling, the conductivity within such a grain is 2.01 W/(m K) along a, 1.87 along b and 2.00 along c. Tunnelling isn't calculated again for the mean values without four-phonon scattering and with one isotope of each element, but is held at 0.57 W/(m K).", "By the fitted force constants, the lowest optical mode at Γ is 77 cm⁻¹, moving the atoms mostly along c, with 60% of its kinetic energy on O (25% on O1 and 19% on O3) and 40% on Sr (36% on Sr2); and the lowest mode of the waves that double the cell, at the zone-boundary point q = (1, 0, 0) ≡ (0, 1, 0), is 68 cm⁻¹, moving the atoms mostly along a, with 58% of its kinetic energy on Sr (30% on Sr1 and 28% on Sr2), 18% on Ru and 15% on O (11% on O3). A mode can be low because its atoms are heavy, so these shares needn't show which atom is held most loosely.", "At 600 K its phonons are strongly damped. Heat then also shifts their frequencies, which is left out, and can change the value by a third or more.", "A separate calculation of its harmonic spectrum, by frozen waves, found no imaginary mode at its own wavevectors.", "The remaining notes are on the crystal's structure and ground state.", "Without a U, the gap in r²SCAN of a compound with moments on an open d shell can be several times too narrow.", "The ground state leaves out spin–orbit coupling, which is strong on Ru, and can change or remove the moments, and with them the order and any gap."]}, "run_times": {"this_property": ["Drawing of randomly displaced supercells: 2 s on 4 vCPUs (AMD EPYC).", "r²SCAN single point, 54 runs (spin-polarised): from 1.7 min (84 atoms, 16 k-points) to 14 min (140 atoms, 3×3×3 k-mesh) on 16 vCPUs (AMD EPYC), summing to 4.9 h.", "phono3py and FourPhonon, phonon Boltzmann transport with three-phonon scattering and randomly sampled four-phonon processes, after a fit of force constants to given forces (14 atoms, 486 three-phonon q-points): 4.3 min on 16 vCPUs (Intel Xeon).", "Together these used 79 vCPU-hours."]}}